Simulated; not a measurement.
{"formula": "LaIr2Si2", "space_group": "P4/nmm", "property": "vacancy", "of": {"defect": "La vacancy", "charge": 0}, "method": {"name": "r²SCAN supercell, relaxed in a fixed cell", "program": "dft", "known_error": "In 25 pure metals the vacancy's energy was 0.3 eV from the measured one on average and up to 1.1 eV off; no alloy or metallic compound was checked, and of magnetic compounds only two oxides, whose O vacancies were 0.3 and 0.9 eV too high."}, "notes": ["It is in a supercell of 50 atoms that repeats every 9.4 Å.", "In the compound the chemical potential of La is at most its element's, and wherever it is lower, the vacancy costs less by as much.", "The values leave out spin–orbit coupling.", "The remaining notes are on the crystal's structure and ground state.", "A real form can lie above another if it is made at high pressure or temperature. DFT can also misrank two forms, as r²SCAN puts rutile above anatase, and hcp Co above bcc."], "structure": {"origin_choice": 2, "cell": {"a": 4.202, "c": 9.97}, "sites": [["La", "2c", 0.25, 0.25, 0.2565], ["Ir", "2a", 0.75, 0.25, 0], ["Ir", "2c", 0.25, 0.25, 0.6263], ["Si", "2b", 0.75, 0.25, 0.5], ["Si", "2c", 0.25, 0.25, 0.873]], "relaxed_in": "r²SCAN", "starting_structure": "a calculated one from the Materials Project"}, "values": {"formation_energy_with_its_atom_put_in_its_element_eV": 4.57, "the_same_with_no_atom_moved_eV": 4.72, "element_as": "double hcp La (space group P6_3/mmc)", "change_of_net_moment_muB": 0.0}, "ground_state": {"method": "r²SCAN", "program": "dft", "energy_above_hull_meV_per_atom": 22, "magnetic_order": "none"}, "notes_on_the_results": {"notes": ["Relaxing moves the nearest atoms: 9 Ir by between 0.08 Å inwards and 0.12 Å outwards; 9 Si by 0.03 Å inwards on average.", "A learned potential (PET-OMat) gave DFT its first guess, and found no other low minimum by pushing the atoms around this vacancy.", "The remaining notes are on the crystal's structure and ground state.", "The crystal lies 22 meV per atom above another structure of this formula, a measured one (COD 1539359) in space group I4/mmm."]}, "run_times": {"this_property": ["The learned potential PET-OMat, relaxations of a supercell with a vacancy (49 atoms, 1 defect position): 54 s on 16 vCPUs (AMD EPYC).", "r²SCAN relaxation in a fixed cell, 2 runs (18 k-points): 42 s (49 atoms, 4 steps) and 42 s (50 atoms, 5 steps) on 16 vCPUs (AMD EPYC).", "r²SCAN single point, 4 runs (49 atoms): from 26 s (18 k-points) to 3.4 min (180 k-points) on 16 vCPUs (AMD EPYC), summing to 5.8 min.", "r²SCAN single point, 2 runs (10 atoms): 14 s (90 k-points) and 64 s (900 k-points) on 4 vCPUs (AMD EPYC).", "Together these used 2.3 vCPU-hours.", "Its runs, timed or not, include those on the perfect crystal, but not any shared ones behind its element's energy."]}}